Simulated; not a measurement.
{"film": "amorphous Si₄O₅N₂", "gas": "N₂", "method": "Plane-wave PAW DFT in VASP 6.6.1, at Γ, in fixed periodic cells with one neutral molecule or atom of the gas. The learned potential PET-MAD-S 1.6, with D3, proposed the sites and paths, and chose the optimiser's steps. Any structure here was then relaxed on r²SCAN+rVV10's own forces, with a cutoff of 400 eV and VASP's standard PAW datasets for most non-metals. Those settings also gave the vibrations, and leave multiple bonds such as N₂'s about 1% too long. Energies are single points at those structures, with more accurate datasets and a cutoff of 600 eV, in r²SCAN+rVV10, rev-vdW-DF2, PBE0-D3(BJ) and r²SCAN. The last lacks long-range dispersion, and any of them may prefer another site or path than the first's. Spin is assumed to be absent. Energies have no zero-point or thermal term, unless they say so.", "cells": "The film is modelled by 6 periodic cells, with no surface, which were chosen from 32 for a low energy, a wide gap and few dangling bonds. First learned NEP potentials quenched them from the melt at a median of about 4 K/ps and a chosen density, with springs against gas molecules, and the learned PET-MAD-S 1.6 annealed those. r²SCAN, in an earlier build of our DFT code, then aged each by keeping whichever of over 100 local disturbances lowered it, and r²SCAN+rVV10 relaxed it to zero stress. This case tried 5 of them, with their atoms relaxed again in VASP.", "check_against_measurements": "This case has no verdict of its own. r²SCAN+rVV10's medians, with zero-point energy, were compared with measurements by marks that were set beforehand. For He, Ne, H₂, O₂, Ar and N₂ in plain, melt-quenched amorphous SiO₂ they're 0.07 eV from silica glass's heats of solution on average, and five bind too strongly. That passes the mark of 0.1 eV, but is 64% of their mean size, so it shows little more than that they're small. SiO₂ of ordinary density that was built by bond switching does the same.", "known_errors": "These are in r²SCAN+rVV10, with percentages of the values' mean size. A case's cells scatter by 0.12 eV (33%) on average, as a standard deviation, so a median of five is itself rough. In cells of 22 films, nearly all of light elements, eight k-points, relaxing at the final settings, or single points in a second code (our DFT code) each moved the value by at most 0.006 eV (under 2%) on average, as did eight copies of the cell with one molecule, in the learned potential. A harder search from another seed found a site more than 0.05 eV lower in 1 of 30 cells, by 0.38 eV (57% of that one).", "film_alone": {"atoms_in_a_cell": {"N": 20, "O": 50, "Si": 40}, "density_g_per_cm3": 2.5, "median_gap_at_Γ_eV": {"r²SCAN+rVV10": 4.25, "rev-vdW-DF2": 3.69, "PBE0-D3(BJ)": 6.07, "r²SCAN": 4.33}}, "definitions": "A cell's energy of solution is that of moving one molecule or atom from the vacuum to the lowest site found in that cell, and is negative where it binds. The gas has to stay whole, with no new covalent bond, though it may bind to a metal's ion, and H₂O, NH₃, HF and H₂ to any cation. The potential relaxed it from dozens of starts in each cell, and r²SCAN+rVV10 from the lowest few of those. A real film also has rare sites that cells so small lack, which could hold the first of a gas more tightly. The gas's vibrations are harmonic, with the film held. One whose force constant is negative or under 0.05 eV/Å² is listed as soft, and is raised to that wherever it's used. The film's strain energy is that of its atoms as they stand, with the gas taken away, minus the relaxed film's. Two of the film's atoms count as bonded up to 0.33 Å beyond their covalent radii's sum, but not a metal to a metal, Si or Ge, nor two cations that only share an edge. A bond is listed as broken or made only if their distance also changes by more than 0.5 Å.", "cells_with_a_value": 5, "free_gas_in_r²SCAN+rVV10": {"bonds_Å": [1.111], "wavenumbers_per_cm": [2500]}, "median_energy_of_solution_eV": {"r²SCAN+rVV10": -0.11, "rev-vdW-DF2": -0.04, "PBE0-D3(BJ)": -0.07, "r²SCAN": 0.18}, "methods_with_dispersion_agree": {"on_the_sign": true, "spread_eV": 0.07, "as_a_percent_of_r²SCAN+rVV10's": 64}, "r²SCAN+rVV10's_median_with_the_gas's_zero-point_energy_eV": -0.06, "by_cell": {"cell 1": {"energy_above_the_free_gas_eV": {"r²SCAN+rVV10": -0.28, "rev-vdW-DF2": -0.24, "PBE0-D3(BJ)": -0.27, "r²SCAN": -0.03}, "r²SCAN+rVV10": {"zero-point_energy_above_the_free_gas's_eV": 0.03, "gas's_wavenumbers_per_cm": [70, 80, 100, 110, 130, 2500], "gas's_bonds_Å": [1.112], "nearest_contacts_Å": "N···O 2.93, N···O 3.02, N···O 3.03, N···O 3.08, N···O 3.13, N···O 3.15", "gas's_Bader_charge": -0.01, "from_its_centre_to_the_untouched_film's_nearest_atom_Å": 3.06, "film's_largest_move_Å": "O 0.03", "film's_strain_energy_eV": 0.01, "film's_bonds_changed": "none", "gas's_atoms_from_its_centre_Å": "N 0.55 -0.05 0.05; N -0.55 0.05 -0.05", "film's_atoms_within_4_Å_of_that_centre": "O 0.99 0.97 2.76; O -0.85 2.29 -2.07; O -1.55 -2.09 -2.11; O -1.66 -2.63 1.28; O 1.89 2.66 0.91; O 2.47 -2.38 -0.03; O -2.41 -0.49 2.44; Si -2.90 -1.61 1.37; O 3.44 -0.03 -1.02; N -3.48 -1.26 -0.22; Si -3.02 -1.44 -1.87; Si 3.65 -1.25 0.05; Si 1.79 2.35 2.49; O 0.12 -1.37 3.62; N -2.94 0.15 -2.65; Si -2.05 1.69 -2.99"}}, "cell 2": {"energy_above_the_free_gas_eV": {"r²SCAN+rVV10": -0.09, "rev-vdW-DF2": 0.0, "PBE0-D3(BJ)": -0.07, "r²SCAN": 0.18}, "r²SCAN+rVV10": {"zero-point_energy_above_the_free_gas's_eV": 0.04, "gas's_wavenumbers_per_cm": [30, 110, 110, 200, 210, 2500], "gas's_bonds_Å": [1.112], "nearest_contacts_Å": "N···O 2.71, N···O 2.75, N···O 2.76, N···O 2.86, N···O 2.94, N···O 3.22", "gas's_Bader_charge": -0.01, "from_its_centre_to_the_untouched_film's_nearest_atom_Å": 2.74, "film's_largest_move_Å": "O 0.11", "film's_strain_energy_eV": 0.04, "film's_bonds_changed": "none", "gas's_atoms_from_its_centre_Å": "N 0.54 -0.05 -0.10; N -0.54 0.05 0.10", "film's_atoms_within_4_Å_of_that_centre": "O -1.18 0.59 -2.48; O 1.06 -1.50 2.17; O 0.25 2.49 -1.40; O -0.45 0.41 2.84; O 0.32 -2.95 -0.56; Si -0.15 1.79 -2.84; O -2.21 -2.71 0.21; Si 0.53 -0.70 3.49; O 1.15 0.93 -3.30; Si 1.87 -2.96 -0.99; Si 2.61 -1.82 1.78; O 1.97 -2.16 -2.40; O 3.41 -0.41 1.78; Si -1.00 -3.74 -0.11; Si -1.89 -0.54 -3.37; N 2.97 -2.58 0.30; O -2.97 -1.16 -2.35; N -2.90 1.55 2.24; Si 1.35 3.63 -0.98"}}, "cell 3": {"energy_above_the_free_gas_eV": {"r²SCAN+rVV10": -0.31, "rev-vdW-DF2": -0.27, "PBE0-D3(BJ)": -0.29, "r²SCAN": -0.05}, "r²SCAN+rVV10": {"zero-point_energy_above_the_free_gas's_eV": 0.03, "gas's_wavenumbers_per_cm": [50, 80, 90, 110, 120, 2490], "gas's_bonds_Å": [1.113], "nearest_contacts_Å": "N···O 3.05, N···O 3.05, N···O 3.09, N···O 3.15, N···N 3.21, N···O 3.26", "gas's_Bader_charge": -0.02, "from_its_centre_to_the_untouched_film's_nearest_atom_Å": 3.17, "film's_largest_move_Å": "O 0.02", "film's_strain_energy_eV": 0.0, "film's_bonds_changed": "none", "gas's_atoms_from_its_centre_Å": "N 0.04 0.53 -0.18; N -0.04 -0.53 0.18", "film's_atoms_within_4_Å_of_that_centre": "O 2.23 -0.11 -2.26; O -2.77 1.68 -0.13; O 0.44 0.07 3.23; O 0.79 2.68 1.85; O -1.86 1.39 2.42; N 0.88 -2.35 -2.29; Si -2.49 2.40 1.32; Si 1.35 -1.07 -3.29; O -1.73 -2.00 -2.61; Si -1.11 0.46 3.52; O -1.19 -3.48 -0.60; Si -0.64 -3.06 -2.05; N -2.69 -2.27 1.27; O -3.64 -0.70 -0.82; O 3.84 -0.15 -0.11; Si -1.55 -3.54 0.94"}}, "cell 4": {"energy_above_the_free_gas_eV": {"r²SCAN+rVV10": -0.11, "rev-vdW-DF2": -0.04, "PBE0-D3(BJ)": -0.06, "r²SCAN": 0.19}, "r²SCAN+rVV10": {"zero-point_energy_above_the_free_gas's_eV": 0.05, "gas's_wavenumbers_per_cm": [60, 140, 160, 180, 200, 2500], "gas's_bonds_Å": [1.111], "nearest_contacts_Å": "N···O 2.72, N···O 2.80, N···O 2.86, N···O 2.87, N···O 2.93, N···O 2.96", "gas's_Bader_charge": -0.02, "from_its_centre_to_the_untouched_film's_nearest_atom_Å": 2.75, "film's_largest_move_Å": "O 0.07", "film's_strain_energy_eV": 0.04, "film's_bonds_changed": "none", "gas's_atoms_from_its_centre_Å": "N 0.10 -0.02 0.55; N -0.10 0.02 -0.55", "film's_atoms_within_4_Å_of_that_centre": "O 1.53 2.36 -0.19; O 2.28 -1.10 -1.23; O -2.54 -0.58 1.32; N -0.95 2.98 0.40; O 0.32 -2.50 1.95; O -1.43 -2.29 -1.76; N -3.06 0.09 -1.23; O 2.62 -0.80 1.89; Si 0.67 3.25 0.83; Si 1.59 -1.79 2.69; Si -3.56 0.35 0.44; Si -2.62 -1.25 -2.23; O -1.22 -0.18 3.56; Si 2.49 2.58 -1.47; N 1.99 1.72 -2.91; O -0.91 1.43 -3.53; Si -1.37 3.54 -1.19; Si -2.30 2.91 1.49; Si -2.55 -0.89 2.95"}}, "cell 5": {"energy_above_the_free_gas_eV": {"r²SCAN+rVV10": -0.1, "rev-vdW-DF2": -0.02, "PBE0-D3(BJ)": -0.07, "r²SCAN": 0.18}, "r²SCAN+rVV10": {"zero-point_energy_above_the_free_gas's_eV": 0.04, "gas's_wavenumbers_per_cm": [80, 110, 120, 180, 190, 2490], "gas's_bonds_Å": [1.112], "nearest_contacts_Å": "N···O 2.75, N···O 2.78, N···O 2.81, N···O 2.99, N···O 3.06, N···N 3.08", "gas's_Bader_charge": -0.02, "from_its_centre_to_the_untouched_film's_nearest_atom_Å": 2.83, "film's_largest_move_Å": "O 0.09", "film's_strain_energy_eV": 0.03, "film's_bonds_changed": "none", "gas's_atoms_from_its_centre_Å": "N 0.33 0.39 -0.22; N -0.33 -0.39 0.22", "film's_atoms_within_4_Å_of_that_centre": "O 1.17 -2.61 -0.45; O -1.44 2.15 -1.47; O -2.97 0.22 -0.52; N 1.64 -1.15 2.46; Si -2.47 0.95 -1.88; O -0.68 0.33 3.17; O 1.70 1.52 2.44; Si 0.97 0.29 3.19; O -1.85 -0.25 -2.80; O 2.81 2.03 0.09; O 2.45 0.58 -2.58; O 0.63 3.55 -0.38; Si 0.19 -3.62 0.35; O -0.09 -3.21 1.91; O -1.21 -3.60 -0.41; Si 2.76 -2.57 -0.76; O 3.45 -1.74 0.39; Si -0.89 3.65 -1.22; Si 3.29 -1.16 1.88; Si 3.12 1.77 1.69; Si -3.79 -1.19 -0.38"}}}, "run_times": ["r²SCAN+rVV10 relaxation and vibrations of the free gas, in VASP (2 atoms): 443 s on 16 vCPUs (Intel Xeon).", "single points in r²SCAN+rVV10, then rev-vdW-DF2, then r²SCAN, then PBE0-D3(BJ), in VASP, 16 runs (2 to 112 atoms): 156 to 1,719 s each on 16 vCPUs (AMD EPYC, Intel Xeon).", "r²SCAN+rVV10 relaxation of the film alone, in VASP, 10 runs (110 atoms): 214 to 440 s each on 16 vCPUs (AMD EPYC, Intel Xeon).", "the search for sites and paths with the learned potential PET-MAD-S 1.6, 5 runs (112 atoms): 3,544 to 7,635 s each on 16 vCPUs (AMD EPYC).", "r²SCAN+rVV10 relaxation of the gas at a site, in VASP, 15 runs (112 atoms): 206 to 900 s each on 16 vCPUs (AMD EPYC, Intel Xeon).", "r²SCAN+rVV10 search for the saddle at a top, in VASP, 12 runs (112 atoms): 358 to 1,141 s each on 16 vCPUs (AMD EPYC, Intel Xeon).", "r²SCAN+rVV10 relaxations from both sides of the highest top, in VASP, 5 runs (112 atoms): 1,421 to 2,040 s each on 16 vCPUs (AMD EPYC, Intel Xeon).", "single points in r²SCAN+rVV10, in VASP, 10 runs (110 atoms): 231 to 446 s each on 16 vCPUs (AMD EPYC, Intel Xeon).", "r²SCAN+rVV10 vibrations of the gas in the held film, in VASP, 10 runs (112 atoms): 508 to 1,111 s each on 16 vCPUs (AMD EPYC)."]}